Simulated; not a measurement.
{"formula": "FeCO3", "space_group": "R-3c", "property": "the elastic constants, and the bulk, shear and Young's moduli", "method": {"name": "small strains, starting from the crystal as relaxed in optB86b-vdW", "program": "VASP 6.6.1", "run_in": "optB86b-vdW", "as_run": ["VASP strained the relaxed crystal, in optB86b-vdW."], "in_general": "The cell is strained slightly along each independent direction, its atoms are relaxed, and the elastic constants are read from the stresses, in the ground state's own method and magnetic order. The moduli are Hill's means for a dense polycrystal at 0 K. They say how a perfect crystal gives at first, and nothing of when it yields or breaks. Our DFT code, VASP or ABINIT gives the forces and stresses, and our own scripts fit the constants to them. Outside our DFT code they also relax the atoms, and they correct VASP's stress for its cutoff."}, "notes": ["VASP strained the relaxed crystal, in optB86b-vdW."], "structure": {"cell": {"a": 4.688, "c": 15.124}, "sites": [["Fe", "6b", 0, 0, 0], ["C", "6a", 0, 0, 0.25], ["O", "18e", 0.2767, 0, 0.25]], "relaxed_in": "optB86b-vdW", "starting_structure": "a measured one from the Crystallography Open Database"}, "values": {"bulk_modulus_in_GPa": null, "shear_modulus_in_GPa": null, "Young's_modulus_in_GPa": null}, "notes_on_the_results": {"notes": ["Stiffness: no result. A strained cell's calculation didn't finish."]}, "run_times": {"this_calculation": ["The learned potential PET-OMat, finite-difference Hessian to precondition DFT's relaxation, 5 runs (20 atoms): 10 to 11 s each on 4 vCPUs, summing to 52 s.", "VASP, optB86b-vdW relaxation in a fixed cell for the elastic constants, 3 runs (20 atoms, 960 k-points, spin-polarised): from 91 min (2 steps) to 2.9 h (4 steps) on 32 vCPUs, summing to 6.2 h.", "VASP, optB86b-vdW relaxation in a fixed cell for the elastic constants, unfinished (20 atoms, 960 k-points, spin-polarised): 5.0 h on 32 vCPUs (AMD EPYC).", "Together these used 357 vCPU-hours."]}}